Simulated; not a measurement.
{"series": "W adatoms on Ru(0001), with a solute in a quarter of its top layer", "what_changes": "the solute", "about": "These values are gathered from the members' own records, and the series may have further members that aren't given here. A pair of members is compared in the methods that have both. The methods disagree on it if two put it in opposite orders, each by more than any stated margin, and it's otherwise too close to tell if one is within that margin. Signs are counted likewise. A percentage is null where the mean size is within the margin. Agreement between methods doesn't show that they're right.", "quantities": [{"quantity": "barrier for hopping, in the easiest direction, in eV", "methods_and_checks": [{"for": ["none"], "about": "Plane-wave PAW in the DFT code. Sites and paths were searched on a learned potential that was corrected to each member's first method, and were converged in every semilocal one, while any hybrid's values are single points. A barrier for hopping is the highest saddle on the lowest route that was found from the adatom's lowest site to a copy of it, less that site's energy. On flat faces, mostly of metals, r²SCAN+rVV10's barriers have a median error of 26% against 87 measurements, which misses our mark of 20%."}, {"for": ["Mg", "Al", "Si", "Ti", "Cr", "Mn", "Co", "Ni", "Cu", "Zn", "Ga", "Ge", "Zr", "Mo", "Pd", "Ag", "In", "Sn", "Ta", "W", "Ir", "Pt", "Au"], "about": "Plane-wave PAW in the DFT code. Sites and paths were searched on a learned potential that was corrected to each member's first method, and were converged in every semilocal one, while any hybrid's values are single points. A barrier for hopping is the highest saddle on the lowest route that was found from the adatom's lowest site to a copy of it, less that site's energy. On flat faces, mostly of metals, r²SCAN+rVV10's barriers have a median error of 26% against 87 measurements, which misses our mark of 20%. No strained, capped, alloyed or partly covered metal was among them."}], "members": [{"member": "none", "r²SCAN+rVV10": 0.652, "PBEsol": 0.64, "RPBE": 0.61}, {"member": "Mg", "note": "Its own record lists a doubt.", "PBEsol": 2.604, "r²SCAN+rVV10": 2.595, "RPBE": 2.421}, {"member": "Al", "note": "Its own record lists a doubt.", "PBEsol": 1.609, "r²SCAN+rVV10": 1.597, "RPBE": 1.448}, {"member": "Si", "note": "Its own record lists a doubt.", "PBEsol": 0.674, "r²SCAN+rVV10": 0.635, "RPBE": 0.624}, {"member": "Ti", "r²SCAN+rVV10": 1.82, "PBEsol": 1.768, "RPBE": 1.685}, {"member": "Cr", "PBEsol": 0.784, "r²SCAN+rVV10": 1.216, "RPBE": 0.874}, {"member": "Mn", "PBEsol": 0.896, "r²SCAN+rVV10": 1.433, "RPBE": 1.048}, {"member": "Co", "PBEsol": 0.72, "r²SCAN+rVV10": 0.809, "RPBE": 0.731}, {"member": "Ni", "r²SCAN+rVV10": 0.837, "PBEsol": 0.828, "RPBE": 0.884}, {"member": "Cu", "note": "Its own record lists a doubt.", "r²SCAN+rVV10": 1.448, "PBEsol": 1.418, "RPBE": 1.433}, {"member": "Zn", "note": "Its own record lists a doubt.", "PBEsol": 1.808, "r²SCAN+rVV10": 1.801, "RPBE": 1.752}, {"member": "Ga", "note": "Its own record lists a doubt.", "PBEsol": 1.422, "r²SCAN+rVV10": 1.385, "RPBE": 1.332}, {"member": "Ge", "note": "Its own record lists a doubt.", "PBEsol": 0.808, "r²SCAN+rVV10": 0.786, "RPBE": 0.754}, {"member": "Zr", "r²SCAN+rVV10": 2.474, "PBEsol": 2.424, "RPBE": 2.293}, {"member": "Mo", "r²SCAN+rVV10": 1.147, "PBEsol": 1.115, "RPBE": 1.032}, {"member": "Pd", "r²SCAN+rVV10": 1.763, "PBEsol": 1.676, "RPBE": 1.659}, {"member": "Ag", "note": "Its own record lists a doubt.", "PBEsol": 2.455, "r²SCAN+rVV10": 2.519, "RPBE": 2.257}, {"member": "In", "note": "Its own record lists a doubt.", "PBEsol": 2.343, "r²SCAN+rVV10": 2.409, "RPBE": 2.149}, {"member": "Sn", "note": "Its own record lists a doubt.", "PBEsol": 1.947, "r²SCAN+rVV10": 1.97, "RPBE": 1.81}, {"member": "Ta", "r²SCAN+rVV10": 1.722, "PBEsol": 1.7, "RPBE": 1.583}, {"member": "W", "r²SCAN+rVV10": 1.084, "PBEsol": 1.082, "RPBE": 0.983}, {"member": "Ir", "note": "Its own record lists a doubt.", "r²SCAN+rVV10": 0.742, "PBEsol": 0.721, "RPBE": 0.686}, {"member": "Pt", "r²SCAN+rVV10": 1.327, "PBEsol": 1.283, "RPBE": 1.232}, {"member": "Au", "note": "Its own record lists a doubt.", "r²SCAN+rVV10": 2.173, "PBEsol": 2.079, "RPBE": 2.029}], "agreement": {"margin": 0.02, "all methods": {"on_each_member's_sign": {"agree": 24, "disagree": 0}, "on_each_pair's_order": {"agree": 258, "disagree": 11, "too_close_to_tell": 7}}, "PBEsol against r²SCAN+rVV10": {"on_each_member's_sign": {"agree": 24, "disagree": 0}, "on_each_pair's_order": {"agree": 260, "disagree": 10, "too_close_to_tell": 6}, "mean_difference": -0.0642, "mean_absolute_difference_as_percent_of_the_mean_size": 4.9, "mean_absolute_difference_in_changes_between_members_as_percent_of_their_mean_size": 15.4}, "RPBE against r²SCAN+rVV10": {"on_each_member's_sign": {"agree": 24, "disagree": 0}, "on_each_pair's_order": {"agree": 264, "disagree": 6, "too_close_to_tell": 6}, "mean_difference": -0.126, "mean_absolute_difference_as_percent_of_the_mean_size": 8.6, "mean_absolute_difference_in_changes_between_members_as_percent_of_their_mean_size": 16.0}}}, {"quantity": "adsorption energy, in eV", "methods_and_checks": ["Plane-wave PAW in the DFT code. Sites and paths were searched on a learned potential that was corrected to each member's first method, and were converged in every semilocal one, while any hybrid's values are single points. An adsorption energy is from the clean slab and the free atom, and is negative where the atom binds. Against 26 measured adsorption energies of metal atoms, nearly all on metals, r²SCAN+rVV10's median error is 26% (0.53 eV; always guessing the measured median gives 15%), and it binds too strongly in 21. That misses our mark of 10%."], "members": [{"member": "none", "r²SCAN+rVV10": -6.839, "PBEsol": -7.658, "RPBE": -6.315}, {"member": "Mg", "note": "Its own record lists a doubt.", "PBEsol": -8.08, "r²SCAN+rVV10": -7.251, "RPBE": -6.735}, {"member": "Al", "note": "Its own record lists a doubt.", "PBEsol": -7.673, "r²SCAN+rVV10": -6.794, "RPBE": -6.338}, {"member": "Si", "note": "Its own record lists a doubt.", "PBEsol": -7.187, "r²SCAN+rVV10": -6.156, "RPBE": -5.893}, {"member": "Ti", "r²SCAN+rVV10": -7.382, "PBEsol": -8.171, "RPBE": -6.817}, {"member": "Cr", "PBEsol": -7.737, "r²SCAN+rVV10": -6.98, "RPBE": -6.484}, {"member": "Mn", "PBEsol": -7.803, "r²SCAN+rVV10": -7.01, "RPBE": -6.498}, {"member": "Co", "PBEsol": -7.671, "r²SCAN+rVV10": -6.889, "RPBE": -6.354}, {"member": "Ni", "r²SCAN+rVV10": -6.851, "PBEsol": -7.703, "RPBE": -6.356}, {"member": "Cu", "note": "Its own record lists a doubt.", "r²SCAN+rVV10": -6.994, "PBEsol": -7.837, "RPBE": -6.484}, {"member": "Zn", "note": "Its own record lists a doubt.", "PBEsol": -7.825, "r²SCAN+rVV10": -6.849, "RPBE": -6.483}, {"member": "Ga", "note": "Its own record lists a doubt.", "PBEsol": -7.465, "r²SCAN+rVV10": -6.428, "RPBE": -6.126}, {"member": "Ge", "note": "Its own record lists a doubt.", "PBEsol": -7.084, "r²SCAN+rVV10": -6.009, "RPBE": -5.759}, {"member": "Zr", "r²SCAN+rVV10": -7.418, "PBEsol": -8.207, "RPBE": -6.886}, {"member": "Mo", "r²SCAN+rVV10": -7.009, "PBEsol": -7.834, "RPBE": -6.468}, {"member": "Pd", "r²SCAN+rVV10": -6.939, "PBEsol": -7.773, "RPBE": -6.417}, {"member": "Ag", "note": "Its own record lists a doubt.", "PBEsol": -7.989, "r²SCAN+rVV10": -7.152, "RPBE": -6.651}, {"member": "In", "note": "Its own record lists a doubt.", "PBEsol": -7.518, "r²SCAN+rVV10": -6.548, "RPBE": -6.138}, {"member": "Sn", "note": "Its own record lists a doubt.", "PBEsol": -7.083, "r²SCAN+rVV10": -6.086, "RPBE": -5.761}, {"member": "Sb", "note": "Its own record lists a doubt, and the adatom is only metastable on the surface. A rearranged structure has an adsorption energy of -9.85 eV in PBEsol.", "PBEsol": -6.754, "r²SCAN+rVV10": -5.766, "RPBE": -5.455}, {"member": "Ta", "r²SCAN+rVV10": -7.342, "PBEsol": -8.138, "RPBE": -6.773}, {"member": "W", "r²SCAN+rVV10": -7.015, "PBEsol": -7.835, "RPBE": -6.471}, {"member": "Ir", "note": "Its own record lists a doubt.", "r²SCAN+rVV10": -6.752, "PBEsol": -7.55, "RPBE": -6.236}, {"member": "Pt", "r²SCAN+rVV10": -6.707, "PBEsol": -7.552, "RPBE": -6.204}, {"member": "Au", "note": "Its own record lists a doubt.", "r²SCAN+rVV10": -6.921, "PBEsol": -7.749, "RPBE": -6.406}, {"member": "Pb", "note": "Its own record lists a doubt, and the adatom is only metastable on the surface. A rearranged structure has an adsorption energy of -9.85 eV in PBEsol.", "PBEsol": -7.124, "r²SCAN+rVV10": -6.088, "RPBE": -5.88}, {"member": "Bi", "note": "Its own record lists a doubt, and the adatom is only metastable on the surface. A rearranged structure has an adsorption energy of -10.11 eV in PBEsol.", "PBEsol": -6.995, "r²SCAN+rVV10": -6.024, "RPBE": -5.69}], "agreement": {"margin": 0.02, "all methods": {"on_each_member's_sign": {"agree": 27, "disagree": 0}, "on_each_pair's_order": {"agree": 316, "disagree": 10, "too_close_to_tell": 25}}, "PBEsol against r²SCAN+rVV10": {"on_each_member's_sign": {"agree": 27, "disagree": 0}, "on_each_pair's_order": {"agree": 322, "disagree": 7, "too_close_to_tell": 22}, "mean_difference": -0.881, "mean_absolute_difference_as_percent_of_the_mean_size": 13.1, "mean_absolute_difference_in_changes_between_members_as_percent_of_their_mean_size": 21.0}, "RPBE against r²SCAN+rVV10": {"on_each_member's_sign": {"agree": 27, "disagree": 0}, "on_each_pair's_order": {"agree": 320, "disagree": 4, "too_close_to_tell": 27}, "mean_difference": 0.449, "mean_absolute_difference_as_percent_of_the_mean_size": 6.7, "mean_absolute_difference_in_changes_between_members_as_percent_of_their_mean_size": 23.0}}}, {"quantity": "barrier for exchange with a surface atom, in eV", "methods_and_checks": ["Plane-wave PAW in the DFT code. Sites and paths were searched on a learned potential that was corrected to each member's first method, and were converged in every semilocal one, while any hybrid's values are single points. In an exchange the adatom takes a surface atom's place, and that atom becomes the adatom. On flat faces, mostly of metals, r²SCAN+rVV10's barriers have a median error of 26% against 87 measurements, which misses our mark of 20%. No strained, capped, alloyed or partly covered metal was among them."], "members": [{"member": "Mg", "note": "Its own record lists a doubt.", "PBEsol": 2.948, "r²SCAN+rVV10": 2.885, "RPBE": 2.803}, {"member": "Si", "note": "Its own record lists a doubt.", "PBEsol": 0.787, "r²SCAN+rVV10": 0.692}, {"member": "Ge", "note": "Its own record lists a doubt.", "PBEsol": 1.092, "r²SCAN+rVV10": 1.045, "RPBE": 0.936}, {"member": "Ag", "note": "Its own record lists a doubt.", "PBEsol": 2.431, "r²SCAN+rVV10": 2.299, "RPBE": 1.943}, {"member": "In", "note": "Its own record lists a doubt.", "PBEsol": 2.517, "r²SCAN+rVV10": 2.432, "RPBE": 2.201}, {"member": "Sn", "note": "Its own record lists a doubt.", "PBEsol": 2.089, "r²SCAN+rVV10": 1.985, "RPBE": 1.823}, {"member": "Au", "note": "Its own record lists a doubt.", "r²SCAN+rVV10": 2.257, "PBEsol": 2.428, "RPBE": 1.889}], "agreement": {"margin": 0.02, "all methods": {"on_each_member's_sign": {"agree": 7, "disagree": 0}, "on_each_pair's_order": {"agree": 20, "disagree": 0, "too_close_to_tell": 1}}, "r²SCAN+rVV10 against PBEsol": {"on_each_member's_sign": {"agree": 7, "disagree": 0}, "on_each_pair's_order": {"agree": 20, "disagree": 0, "too_close_to_tell": 1}, "mean_difference": -0.0996, "mean_absolute_difference_as_percent_of_the_mean_size": 4.9, "mean_absolute_difference_in_changes_between_members_as_percent_of_their_mean_size": 5.5}, "RPBE against PBEsol": {"on_each_member's_sign": {"agree": 6, "disagree": 0}, "on_each_pair's_order": {"agree": 14, "disagree": 0, "too_close_to_tell": 1}, "mean_difference": -0.318, "mean_absolute_difference_as_percent_of_the_mean_size": 14.1, "mean_absolute_difference_in_changes_between_members_as_percent_of_their_mean_size": 28.5}}}]}